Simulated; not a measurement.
{"formula": "SrCa2GaN", "space_group": "P4/mmm", "property": "orbital make-up of the electronic states", "method": {"name": "r²SCAN+rVV10, with Löwdin's projections of the states", "program": "our DFT code", "known_error": "In our tests on 61 crystals, our DFT code and VASP agreed within 0.05 eV on a centre and 1 point on a share nine times in ten, but another choice of orbitals often changes a share by 10 to 60% of itself, and typically moves a centre by 0.1 eV, or by 0.3 for an early metal's d and 0.7 for a metal's p."}, "notes": ["Our DFT code projects the states on free atoms' orbitals, made orthogonal by Löwdin's method, and our own script averages over energy, so counts and shares are approximate.", "A shell's centre is the mean energy of the middle 80% of its filled states, over all its element's atoms, and its marks are the means around their 10% and 90% points. Its count includes its share of the bonds, so a formally empty shell has one too.", "What a shell has below the lowest energy that is counted, as in the 2s bands of N, O and F, is left out, so its count can be short.", "Energies are from the Fermi level, and states are counted down to −12 eV, or −17 for Ga 4s. A shell may have gaps between its marks, so its centre is a mean and needn't be a level. Weight in a distant band can pull a mark far out, and the centre too.", "Densities of states are of both spins, and are converged to about 5%, except beside narrow peaks and in dips. Those at the Fermi level are averaged over about 0.1 eV, so beside a steep edge they take in its tail.", "The rest of the states lies in shells that aren't named, such as most elements' outer s, or in no orbital, as between the atoms. Most metals' empty p shells aren't projected on, so their neighbours' counts and shares take in part of that weight.", "The empty d shells of Sr and Ca are projected on for the shares, and not for the counts.", "The d shells of Sr and Ca are wide enough to take in part of the neighbours' states, so their weight at the Fermi level can be too high.", "The remaining notes are on the crystal's structure and ground state.", "r²SCAN+rVV10 can give a metal moments that are too large, or that the real one lacks, and can choose the wrong order."], "values": {"filled_shells": {"Ga 4s": {"electrons_per_atom": 1.7, "centre_eV": -5.6, "lower_mark_eV": -6.2, "upper_mark_eV": -4.3}, "Ga 4p": {"electrons_per_atom": 3.1, "centre_eV": -0.85, "lower_mark_eV": -2.1, "upper_mark_eV": -0.2}, "N 2p": {"electrons_per_atom": 4.9, "centre_eV": -1.54, "lower_mark_eV": -2.4, "upper_mark_eV": -0.8}}, "states_at_the_fermi_level_per_eV_per_atom": 0.43, "mean_states_per_eV_per_atom_in_ranges_from_the_fermi_level": {"−1.5 to 0 eV": 0.79, "−0.3 to 0 eV": 0.51, "0 to 0.3 eV": 0.49, "0 to 1.5 eV": 0.28}, "shares_at_the_fermi_level_percent": {"Ga 4p": 50, "Ca 3d": 20, "Sr 4d": 18, "N 2p": 7, "Ga 4s": 1, "the rest": 5}, "states_at_the_fermi_level_per_eV_per_atom_of_its_element": {"Sr 4d": 0.38, "Ca 3d": 0.22, "Ga 4s": 0.016, "Ga 4p": 1.08, "N 2p": 0.14}}, "structure": {"cell": {"a": 4.818, "c": 5.26}, "sites": [["Sr", "1a", 0, 0, 0], ["Ca", "2e", 0, 0.5, 0.5], ["Ga", "1c", 0.5, 0.5, 0], ["N", "1b", 0, 0, 0.5]], "relaxed_in": "r²SCAN+rVV10", "starting_structure": "a calculated one from the Alexandria database"}, "ground_state": {"method": "r²SCAN+rVV10", "program": "our DFT code", "energy_above_hull_meV_per_atom": 92, "magnetic_order": "antiferromagnetic"}, "notes_on_the_results": {"notes": ["Within 1.5 eV of the Fermi level the density of states, per eV and atom and averaged over about 0.1 eV, is highest (1.63) at −0.95 eV. It stays above half of that from −1.23 to −0.78 eV. Within 1.5 eV of the Fermi level it is lowest (0.027) at +1.15 eV."]}, "run_times": {"this_property": ["Our DFT code, r²SCAN+rVV10 single point with density of states, 4 runs (10 atoms, 1,274-point k-mesh for the density of states, spin-polarised): from 43 s (224 k-points) to 78 s (660 k-points) on 16 vCPUs (AMD EPYC), summing to 3.9 min.", "Of these, the runs added for the analysis of the shells (methods run: r²SCAN+rVV10) used 28 vCPU-minutes.", "Of these, the runs added for the analysis of the Fermi level (methods run: r²SCAN+rVV10) used 34 vCPU-minutes.", "A calculation may also rest on runs that weren't added for it."]}}